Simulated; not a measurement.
{"formula": "LaMg2NbN4", "space_group": "Pmn2_1", "property": "point defect", "of": {"defect": "Al on Mg's site"}, "method": {"name": "r²SCAN supercell at one k-point, searched from several starting structures in PBEsol, corrected for its size, and set against HSE06's band edges", "program": "VASP 6.6.1, with our DFT code for the band edges and the permittivity, and pydefect 0.10.1 for the correction"}, "notes": ["Charges from +1 to −1 were calculated, in a supercell of 64 atoms whose images lie 10.9 Å apart. There, at one mean-value k-point, away from Γ, VASP relaxed ten defect structures with PBEsol, and then, with r²SCAN, the best at each charge that the defect held. A relaxation stops, often at its first step in the second functional, once it is predicted to gain under 4 meV more in the first or 8 meV in the second, and that gain is counted. One that runs out of steps may have up to 50 meV left. The size correction (after Kumagai and Oba) uses a static permittivity of 11.6 to 15.5 by axis.", "The remaining notes are on the crystal's structure and ground state.", "The gap in r²SCAN is typically 20 to 30% too narrow, by our tests."], "caution": "Some of these results are doubtful; see the notes after them.", "values": {"host_band_gap_eV": 3.5, "stable_charges": [1, 0], "further_charges_may_be_stable": true, "transition_levels": [{"charges": "+1/0", "above_valence_band_eV": null, "below_conduction_band_eV": null}], "formation_energy_with_fermi_level_at_valence_band_top_eV": {"+1": -1.53, "0": null}, "formation_energy_with_fermi_level_in_mid_gap_eV": 0.22, "growth_for_these_energies": {"favours_the_defect": "most", "chemical_potentials_from_elements_at_0_K_eV": {"Al": -1.48, "Mg": -0.3}, "in_equilibrium_with": ["the phases into which the crystal would decompose, in its place", "solid LaN from our own calculations", "solid Mg₂NbN₃ from the Materials Project", "solid La₂AlN₃ (structure by analogy)", "solid MgNb₂N₃ from our own calculations"]}, "unpaired_electrons": {"+1": 0, "0": 1}}, "structure": {"cell": {"a": 7.4, "b": 5.938, "c": 5.465}, "sites": [["La", "2a", 0, 0.1776, 0], ["Mg", "4b", 0.2493, 0.3316, 0.4846], ["Nb", "2a", 0, 0.8056, 0.4797], ["N", "2a", 0, 0.1352, 0.5322], ["N", "2a", 0, 0.786, 0.1245], ["N", "4b", 0.2162, 0.6608, 0.6055]], "relaxed_in": "r²SCAN", "starting_structure": "a calculated one from the Alexandria database"}, "ground_state": {"method": "r²SCAN", "program": "our DFT code", "energy_above_hull_meV_per_atom": 10, "magnetic_order": "none"}, "notes_on_the_results": {"notes": ["Aligned by the mean electrostatic potential, HSE06's valence-band top lies 0.52 eV below r²SCAN's, and its conduction-band bottom 0.13 eV above r²SCAN's, whose gap is 2.85 eV with the supercell's settings. Unless it is said below, a deep level stays put while those edges move, so its depth changes by that edge's shift.", "It isn't known whether the defect can turn negative.", "At a charge of +1, it has 4 N at 1.89 to 1.98 Å, where Mg had 4 N at 2.08 to 2.20 Å. At a charge of 0 the defect has the localised electron. 32% of its orbital is on one Nb, with 29% in all on two La and 8% on another Nb, up to 5.4 Å away. The first Nb's 4 bonds to N, of 1.94 to 2.00 Å, lengthen by between 0.00 and 0.07 Å.", "These energies put the crystal 10 meV per atom above its competing phases of other formulas, which is within the functional's error, so it is taken as level with them, which narrows the chemical potentials' range or fixes them.", "The following capture's numbers are only for information, and aren't settled, since the energy of one of its two charges isn't. At a charge of 0 the defect can capture a hole from the valence-band top, which frees 3.09 eV. The atoms then move, by 2.8 amu^½ Å in mass-weighted distance, and give 0.49 eV to phonons, so the emission peaks at 2.60 eV. Of that relaxation, 0.21 eV is the correction for the cell's size, mostly for the ions' polarisation beyond it. The motion and its forces are only those within the cell. By the forces that set off that motion, the phonons' mean energy is 62 meV, and so the Huang–Rhys factor is 7.9. That makes the band 0.41 eV wide at half its height in the cold, and 0.45 eV at 300 K. The two states' parabolas cross 3.4 eV up, which is the classical barrier to capture without light. Any error in HSE06's gap passes into these energies.", "Much of the conduction-band bottom lies on La, whose 4f levels r²SCAN misplaces, so the defect's levels are less sure than usual.", "At a charge of 0 the electron is loosely trapped. In our tests such ones came out up to 1.1 eV deeper than in HSE06, so that charge's energy and levels aren't settled.", "These numbers aren't settled, and are only for information. With the Fermi level at the valence-band top, the formation energy came out at 1.56 eV at a charge of 0. A localised carrier's energy is from an orbital of the distorted cell without it, and moves with its band edge from r²SCAN to HSE06. Counted from the valence-band top, the runs put the level (+1/0) at 3.09 eV.", "N₂ is taken as no richer than at 1000 K and 1 bar, and all else is at 0 K. With the Fermi level less than 1.53 eV above the valence-band top its energy is below zero, so it would form until it had pushed the Fermi level back.", "Only the nearest neighbours are listed, so longer bonds may be left out. HSE06 often makes so wide a gap too narrow, by a few tenths of an eV or, in the widest, by over 2 eV, so levels may lie further from one edge or both than is given, and one just inside the true gap may be missed. The edges' error also passes into the formation energies of charged states, and of those with a shallow or localised carrier."], "on_the_method": {"known_error": "Twenty donors' levels were 0.15 eV from measured ones on average, but the seven deeper than 0.1 eV were 0.4 off and the worst 1.4; formation energies were 0.5 eV off for Schottky and Frenkel pairs, nearly all in halides, and a like calculation of neutral oxygen vacancies was 0.8 eV off."}}, "run_times": {"this_property": ["Our DFT code, r²SCAN single point (16 atoms, 36 k-points): 10 s on 4 vCPUs (AMD EPYC).", "Our DFT code, HSE06 single point with band energies (16 atoms, 54 k-points, bands at 2 k-points): 1.7 min on 16 vCPUs (Intel Xeon).", "Our DFT code, r²SCAN single point with band energies (16 atoms, 72 k-points, bands at 4 k-points): 28 s on 4 vCPUs (Intel Xeon).", "Our DFT code, r²SCAN DFPT Γ-point phonons, permittivity and Born charges with their ground state (16 atoms, 36 k-points, further k-points of its own for the field's response): 41 s on 16 vCPUs (Intel Xeon).", "pydefect, finite-size charge corrections, 18 runs: 2 to 5 s each on 4 vCPUs, summing to 51 s.", "Its runs, timed or not, include those on the perfect crystal, and any on an element, but not those behind its hull of competing phases."]}}